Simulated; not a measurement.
{"formula": "K3Nb2AsSe11", "space_group": "Cc", "property": "relaxed structure and ground state", "method": {"name": "vdW-DF-cx", "program": "VASP 6.6.1", "in_general": "The crystal is relaxed with density functional theory in VASP, a plane-wave PAW code, using vdW-DF-cx, a nonlocal van der Waals functional, with spin. DFT starts from a learned potential's guess (PET-MAD or PET-OMat) where that lies near the starting structure, and from the starting structure too where the guess goes far. A few collinear magnetic orders are tried wherever a moment survives, and the relaxation keeps the starting symmetry unless such an order lowers it. All this is at 0 K, for perfectly ordered crystals, without zero-point energy, spin–orbit coupling or a Hubbard U. VASP gives the energies, forces and stresses, and our own optimiser moves the atoms and the cell, with the stress corrected for the finite cutoff."}, "values": {"volume_Å3_per_atom": 27.19, "density_g_per_cm3": 4.48, "formation_energy_eV_per_atom": -0.728, "band_gap_eV": 1.06, "least_direct_gap_eV": 1.15, "magnetic_order": "none"}, "structure": {"cell": {"a": 14.822, "b": 12.864, "c": 9.837, "beta": 99.72}, "sites": [["K", "4a", 0, 0.071, 0], ["K", "4a", 0.1176, 0.4194, 0.7536], ["K", "4a", 0.2464, 0.0735, 0.6595], ["Nb", "4a", 0.2015, 0.226, 0.267], ["Nb", "4a", 0.3837, 0.2962, 0.0787], ["As", "4a", 0.4657, 0.158, 0.8036], ["Se", "4a", 0.0395, 0.1699, 0.6625], ["Se", "4a", 0.0872, 0.3139, 0.0728], ["Se", "4a", 0.1193, 0.3465, 0.4274], ["Se", "4a", 0.1269, 0.0746, 0.3288], ["Se", "4a", 0.2059, 0.2035, 0.0028], ["Se", "4a", 0.2968, 0.4696, 0.0224], ["Se", "4a", 0.3082, 0.4054, 0.2519], ["Se", "4a", 0.3338, 0.2466, 0.4795], ["Se", "4a", 0.3717, 0.1545, 0.2827], ["Se", "4a", 0.3949, 0.3255, 0.8164], ["Se", "4a", 0.3901, 0.0963, -0.0032]], "relaxed_in": "vdW-DF-cx", "starting_structure": "a measured one from the Crystallography Open Database", "before_relaxation": {"space_group": "Cc", "cell": {"a": 14.944, "b": 12.916, "c": 9.945, "beta": 100.48}, "sites": [["K", "4a", 0, 0.0692, 0], ["K", "4a", 0.1208, 0.4221, 0.7505], ["K", "4a", 0.2489, 0.078, 0.6702], ["Nb", "4a", 0.2021, 0.2239, 0.2709], ["Nb", "4a", 0.3884, 0.2899, 0.0876], ["As", "4a", 0.4673, 0.15, 0.8173], ["Se", "4a", 0.0402, 0.171, 0.6713], ["Se", "4a", 0.091, 0.3084, 0.0701], ["Se", "4a", 0.1225, 0.3463, 0.427], ["Se", "4a", 0.1291, 0.0753, 0.3299], ["Se", "4a", 0.2063, 0.2005, 0.0109], ["Se", "4a", 0.3021, 0.4624, 0.0239], ["Se", "4a", 0.3104, 0.4042, 0.2477], ["Se", "4a", 0.3349, 0.2446, 0.4818], ["Se", "4a", 0.3718, 0.1534, 0.2936], ["Se", "4a", 0.3966, 0.3143, 0.8261], ["Se", "4a", 0.4023, 0.0913, 0.0114]]}}, "measured": ["Measured at an unlisted temperature: a = 14.944 Å, b = 12.916 Å, c = 9.945 Å and β = 100.48° (Do and Kanatzidis, Journal of Alloys and Compounds 381, 41, 2004; COD 1536467). The relaxed volume is 2.1% smaller. In the measured cell, the relaxed fractional coordinates put every atom within 0.17 Å of its measured place. One Se atom's nearest Se in the measured crystal lies at 2.37 Å, and in the relaxed one those two lie 2.45 Å apart. Either the calculation or the measurement may be at fault, since published coordinates are often much less sure than the cell."], "notes_on_the_results": {"notes": ["Relaxed K₃Nb₂AsSe₁₁: space group Cc, 34 atoms in the primitive cell, 27.19 Å³ per atom, 4.48 g/cm³", "Neighbours: K1 has 11 Se at 3.31 to 3.94 Å [1 more Se at 4.39 Å]. K2 has 10 Se at 3.35 to 3.86 Å and 1 As at 3.89 Å [1 more Se at 4.04 Å]. K3 has 9 Se at 3.25 to 3.90 Å and 1 As at 3.49 Å [1 more Se at 4.07 Å]. Nb1 and Nb2 have 7 Se at 2.36 to 2.87 Å [distorted NbSe₇ pentagonal bipyramid]. As has 3 Se (1 at 2.39, 1 at 2.41 and 1 at 2.49 Å) and 2 K at 3.49 and 3.89 Å. Se1 and Se4 have 1 Nb at 2.36 to 2.37 Å and 4 K at 3.25 to 3.69 Å. Se2 has 1 Se at 2.45 Å, 1 Nb at 2.59 Å (Se–Se–Nb 63°) and 3 K (1 at 3.41, 1 at 3.52 and 1 at 3.86 Å). Se3 has 1 As at 2.39 Å, 1 Nb at 2.65 Å (As–Se–Nb 100°) and 2 K at 3.35 and 3.46 Å. Se5 has 1 Se at 2.45 Å, 2 Nb at 2.63 and 2.87 Å and 4 K at 3.49 to 3.90 Å. Se6 and Se8 have 1 Se at 2.38 to 2.42 Å, 1 Nb at 2.59 to 2.63 Å (Se–Se–Nb 63 to 64°) and 2 K at 3.25 to 3.48 Å. Se7 has 1 Se at 2.38 Å, 2 Nb at 2.60 and 2.82 Å and 2 K at 3.43 and 3.62 Å. Se9 has 2 Se at 2.42 and 2.97 Å, 2 Nb at 2.67 and 2.74 Å and 2 K at 3.57 and 3.82 Å. Se10 has 1 As at 2.41 Å, 1 Nb at 2.64 Å (As–Se–Nb 91°) and 2 K at 3.84 and 3.94 Å. Se11 has 1 As at 2.49 Å, 1 Nb at 2.70 Å, 1 Se at 2.97 Å and 3 K (1 at 3.61, 1 at 3.64 and 1 at 3.86 Å). The shortest Nb–Nb distance is 3.64 Å.", "Formation energy: −0.728 eV per atom, from bcc K (space group Im-3m), bcc Nb (space group Im-3m), grey As (space group R-3m) and trigonal Se (space group P3_121).", "Magnetism: no moments survive from a start with parallel spins.", "Band gap (vdW-DF-cx): 1.06 eV, indirect, from a point near k = (0, 0.6, 0) to a point near k = (0.87, 0.07, −0.53). The least direct gap is 1.15 eV, at a point near k = (0.78, 0.07, −0.57). Here k is in the reciprocal axes of the conventional cell."]}, "run_times": {"this_calculation": ["The learned potential PET-MAD, first guess at the structure, which DFT may not use (34 atoms): 11 s on 4 vCPUs (AMD EPYC).", "VASP, vdW-DF-cx single point, 2 runs (34 atoms): 4.4 min (9 k-points, spin-polarised, light settings) and 6.9 min (24 k-points) on 32 vCPUs (AMD EPYC).", "The learned potential PET-OMat, finite-difference Hessian to precondition DFT's relaxation (34 atoms): 16 s on 4 vCPUs (AMD EPYC).", "VASP, vdW-DF-cx relaxation (34 atoms, 9 k-points, 6 steps): 15 min on 32 vCPUs (AMD EPYC).", "VASP, vdW-DF-cx single point with band energies (34 atoms, 12 k-points, bands at 131 k-points): 30 min on 32 vCPUs (AMD EPYC).", "Together these used 30 vCPU-hours."]}}